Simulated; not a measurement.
{"formula": "YbSe", "space_group": "Fm-3m", "property": "the band gap in LAK, TASK, mTASK or HLE17, semilocal stand-ins for a hybrid", "method": {"name": "a meta-GGA made for gaps, starting from the crystal as relaxed in r²SCAN+rVV10", "program": "VASP 6.6.1", "settings": {"functional": "LAK"}, "run_in": "LAK", "in_general": "Each meta-GGA is self-consistent on the ground state's structure and magnetic order, without spin–orbit coupling. In our tests against measured gaps, mean errors for s–p semiconductors and wide-gap insulators were: TASK +0.1 and −0.5 eV, mTASK +0.4 and +0.5, LAK −0.2 and −2.4, HLE17 −0.3 and −1.7, and r²SCAN −0.6 and −2.5. All were low for oxides with empty d shells, and TASK averaged −0.7 in oxides and fluorides. VASP gives the levels, and our own scripts find the band edges. Any check in GPAW calls Libxc through a wrapper of our own for LAK and HLE17, and makes some of its PAW files afresh.", "caveats": ["In an insulator, potentials of this kind put the f levels of Yb too near the Fermi level. So a real gap that involves them usually comes out too small, and is often missing where the shell holds electrons."]}, "notes": ["In an insulator, potentials of this kind put the f levels of Yb too near the Fermi level. So a real gap that involves them usually comes out too small, and is often missing where the shell holds electrons."], "values": {"band_gap_in_LAK_in_eV": 0, "excess_of_the_least_direct_gap_over_the_band_gap_in_LAK_in_eV": null}, "structure": {"cell": {"a": 5.783}, "sites": [["Yb", "4a", 0, 0, 0], ["Se", "4b", 0.5, 0.5, 0.5]], "relaxed_in": "r²SCAN+rVV10", "starting_structure": "a measured one from the Crystallography Open Database"}, "notes_on_the_results": {"notes": ["Band gap in LAK, by VASP, on the structure that r²SCAN+rVV10 gave: none, as the valence and conduction bands overlap, by at least 0.14 eV.", "Band gap in r²SCAN+rVV10 itself, by our DFT code in the ground state: none, as the valence and conduction bands overlap, by at least 0.15 eV."]}, "run_times": {"this_calculation": ["VASP, LAK ground state and band-edge search (2 atoms, 432 k-points): 44 s on 16 vCPUs (Intel Xeon)."]}}